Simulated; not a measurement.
{"formula": "Rb2CaEuSb2", "space_group": "P-4m2", "property": "altermagnetism and spin splitting", "method": {"name": "r²SCAN+rVV10", "program": "dft", "known_error": "Its classing of a given order agreed with a second analysis for all 137 antiferromagnets in our tests, so it is as sure as the calculated order and structure."}, "notes": ["In the calculated order, spins are opposed in all of the Eu–Eu pairs at 5.42 Å and in none at 7.67 Å. The real crystal's pattern can be another.", "The values leave out spin–orbit coupling.", "The remaining notes are on the crystal's structure and ground state.", "r²SCAN can make the volume of a compound of divalent Eu 5% too small.", "r²SCAN puts europium's filled 4f states too high, so the real gap may be much wider than r²SCAN's.", "The ground state's two gaps alone don't show whether spin–orbit coupling has inverted the bands.", "With spin–orbit coupling a gap in r²SCAN+rVV10 is usually too narrow, unless the bands are inverted, so it needn't be nearer the real one than the gap without.", "r²SCAN+rVV10 can choose the wrong magnetic order, or give one to a crystal that really has none."], "structure": {"cell": {"a": 5.425, "c": 8.496}, "sites": [["Rb", "2g", 0, 0.5, 0.3666], ["Ca", "1a", 0, 0, 0], ["Eu", "1b", 0.5, 0.5, 0], ["Sb", "2g", 0, 0.5, 0.7996]], "relaxed_in": "r²SCAN+rVV10", "starting_structure": "a calculated one from the Open Quantum Materials Database"}, "values": {"is_altermagnet": false, "largest_spin_moment_within_a_sphere_μB": 6.92}, "ground_state": {"method": "r²SCAN+rVV10", "program": "dft", "energy_above_hull_meV_per_atom": 13, "magnetic_order": "antiferromagnetic"}, "notes_on_the_results": {"notes": ["It isn't an altermagnet, since a translation takes one spin's atoms to the other's, which makes the two spins' bands the same at every k-point. None of the orders that were searched is one."]}}